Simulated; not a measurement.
{"conductor": "IrAl (CsCl type)", "boundary": "Σ13 (510)[001] symmetric tilt boundary", "disorientation_deg": 22.6, "series": ["The resistance of grain boundaries in IrAl (CsCl type): symmetric tilt about [001]", "The resistance of the Σ13 (510)[001] symmetric tilt boundary in cubic conductors"], "method": "Landauer transmission at zero bias between two semi-infinite perfect crystals, from plane-wave PAW DFT in our DFT code, in r²SCAN, PBEsol, LAK (the meta-GGA of Lebeda, Aschebrock and Kümmel) and PBEsol+SOC (with spin–orbit coupling), all on one structure. The junction's potential comes from a slab of 166 atoms, with about 15 Å or more of each crystal, k-points that span 57 Å or more, Fermi–Dirac occupations at 300 K and no search for lower electronic states. Each crystal's potential comes from a bulk run of its own. The plane waves fade out smoothly around 570 eV in r²SCAN, 330 eV in PBEsol, 570 eV in LAK and 330 eV in PBEsol+SOC. The conductance per area, G, is averaged over the electrons' energies at 300 K, with the atoms at rest, and is summed over 767 inequivalent k-points in r²SCAN, which the program refined. With G₁ and G₂ the perfect crystals' ballistic conductances, the specific resistance is 1/G − (1/G₁ + 1/G₂)/2, a formula that takes the arriving electrons' directions to be randomised. 1 fΩ m² is 10⁻¹⁵ Ω m². In r²SCAN, PBEsol, LAK and PBEsol+SOC we left out the program's second self-consistent run, at 300 K and on refined k-points.", "structure_found_by": "The clean boundary is flat, ordered and at 0 K. 335 trials on interatomic potentials, ranked by the learned potential PET-MAD, proposed its forms, at the crystal's own composition. r²SCAN relaxed the best in a periodic bicrystal, whose boundaries are about 13 Å apart, and this is the lowest that ended soundly, or the simplest that ties with it. It was then set between two perfect crystals at r²SCAN's lattice, which were held at the offset of that bicrystal's grains, and r²SCAN relaxed the 19 Å between them again, in a slab with about 7 Å or more of each.", "tests": "On 15 ordered grain boundaries in 11 conductors, 25 Å of each crystal in the slab changed the resistance by at most 0.5%. Relaxing a region about 10 Å thicker around each of those boundaries changed its resistance by at most 2%. As a second code, SIESTA with TBtrans repeated 200 of our smaller ordered boundaries in PBEsol, on the same structures and by the same formula. Of those, 95 had a guest, and 183 were drawn at random. It gave no result on 2 more. Our DFT code's whole resistance differed from SIESTA's by a median 1.3%, and by at most 20%.", "lab_check": "We found no usable measurement of the resistance of a boundary or fault in such a compound. On elemental metals' clean boundaries this method missed its lab check, as in earlier studies, since real polycrystals resisted up to several times as much.", "doubts": ["Some of these results are doubtful; see the notes after them."], "results": {"r²SCAN": {"specific_resistance_fOhm_m2": 6.98, "conductance_per_fOhm_m2": 0.09898, "perfect_crystal's_ballistic_conductance_per_fOhm_m2": 0.32, "percent_of_channels_reflected": 69.1, "program's_estimate_of_the_k_sum's_error_in_the_conductance_percent": 0.7}, "PBEsol": {"specific_resistance_fOhm_m2": 6.22, "conductance_per_fOhm_m2": 0.109, "perfect_crystal's_ballistic_conductance_per_fOhm_m2": 0.338, "percent_of_channels_reflected": 67.8, "program's_estimate_of_the_k_sum's_error_in_the_conductance_percent": 0.7}, "LAK": {"specific_resistance_fOhm_m2": 8.6, "conductance_per_fOhm_m2": 0.08284, "perfect_crystal's_ballistic_conductance_per_fOhm_m2": 0.288, "percent_of_channels_reflected": 71.2, "program's_estimate_of_the_k_sum's_error_in_the_conductance_percent": 0.8}, "PBEsol+SOC": {"specific_resistance_fOhm_m2": 6.76, "conductance_per_fOhm_m2": 0.1011, "perfect_crystal's_ballistic_conductance_per_fOhm_m2": 0.319, "percent_of_channels_reflected": 68.3, "program's_estimate_of_the_k_sum's_error_in_the_conductance_percent": 0.8}}, "range_across_methods_as_percent_of_their_mean": 33.3, "resistivity_that_one_such_boundary_across_a_line_every_10_nm_would_add_uOhm_cm": {"r²SCAN": 69.8, "PBEsol": 62.2, "LAK": 86.0, "PBEsol+SOC": 67.6}, "copper_calculated_likewise": {"boundary": "Σ5 (210)[001] symmetric tilt boundary", "specific_resistance_fOhm_m2": {"r²SCAN": 0.142, "PBEsol": 0.14, "LAK": 0.146}, "this_boundary's_over_that": {"r²SCAN": 49, "PBEsol": 44, "LAK": 59}}, "the_boundary": {"about": "In r²SCAN, for the clean boundary in the periodic bicrystal. A bond joins unlike atoms within 3.24 Å. An atom is disturbed if its neighbours lie, as a root mean square, over a tenth of the shortest bond from their places in either grain.", "lattice_constants_A": [2.994, 2.994, 2.994], "energy_J_m2": 1.287, "excess_volume_A3_per_A2": 0.44, "repeat's_area_A2": 45.7, "the_boundary's_plane_is": "no mirror or glide plane", "disturbed_atoms_per_nm2": 35.0, "net_bonds_missing_per_nm2": 8.8, "shortest_distances_A": {"bicrystal": {"Al–Al": 2.58, "Al–Ir": 2.47, "Ir–Ir": 2.6}, "bulk": {"Al–Al": 2.99, "Al–Ir": 2.59, "Ir–Ir": 2.99}}}, "its_electrons": {"method": "r²SCAN", "percent_reflected_at_0.15_eV_below_the_Fermi_level_at_it_and_0.15_eV_above": [66, 69, 72], "least_and_most_Bader_charge_e": {"between_the_crystals": {"Al": [2.04, 2.33], "Ir": [-2.85, -1.95]}, "in_the_lower_crystal": {"Al": 2.33, "Ir": -2.33}}}, "structure": {"repeat_in_the_plane_A": [[2.9936, 0.0, 0.0], [0.0, 15.2644, 0.0]], "lower_crystal": {"fills_the_heights_below_A": 3.693, "vectors_A": [[2.9936, 0.0, 0.0], [0.0, 15.2644, 0.0], [0.0, -2.9355, 0.5871]], "atoms_A": [["Ir", 0.0, 8.779, 4.574], ["Al", 1.497, 7.605, 6.335]]}, "atoms_between_A": [["Al", 1.497, 4.097, 3.995], ["Ir", 0.0, 11.719, 4.002], ["Al", 1.497, 1.161, 4.57], ["Ir", 0.0, 8.79, 4.579], ["Al", 1.497, 13.482, 5.174], ["Ir", 0.0, 5.864, 5.179], ["Al", 1.497, 10.558, 5.774], ["Ir", 0.0, 2.923, 5.723], ["Al", 1.497, 7.636, 6.36], ["Ir", 0.0, 15.258, 6.301], ["Al", 1.497, 4.679, 6.961], ["Ir", 0.0, 12.326, 6.939], ["Al", 1.497, 1.77, 7.529], ["Ir", 0.0, 9.395, 7.523], ["Al", 1.497, 14.13, 8.096], ["Ir", 0.0, 6.488, 8.122], ["Ir", 0.0, 3.506, 8.642], ["Al", 1.497, 11.144, 8.741], ["Ir", 0.0, 0.604, 9.271], ["Al", 1.497, 8.245, 9.357], ["Ir", 0.0, 12.993, 9.826], ["Al", 1.497, 5.334, 9.866], ["Ir", 0.0, 9.979, 10.549], ["Al", 1.497, 2.285, 10.638], ["Ir", 0.0, 7.163, 11.161], ["Al", 1.497, 14.909, 11.206], ["Al", 1.497, 11.781, 11.433], ["Ir", 0.0, 4.138, 11.416], ["Ir", 0.0, 13.455, 12.717], ["Al", 1.497, 8.902, 12.716], ["Al", 1.497, 5.76, 12.72], ["Ir", 0.0, 1.36, 12.719], ["Al", 1.497, 11.797, 14.011], ["Ir", 0.0, 4.154, 14.029], ["Al", 1.497, 14.92, 14.227], ["Ir", 0.0, 7.183, 14.276], ["Al", 1.497, 2.3, 14.794], ["Ir", 0.0, 10.0, 14.899], ["Al", 1.497, 5.359, 15.575], ["Ir", 0.0, 13.018, 15.613], ["Al", 1.497, 8.268, 16.082], ["Ir", 0.0, 0.631, 16.16], ["Al", 1.497, 11.173, 16.702], ["Ir", 0.0, 3.536, 16.799], ["Al", 1.497, 14.163, 17.34], ["Ir", 0.0, 6.518, 17.323], ["Al", 1.497, 1.803, 17.905], ["Ir", 0.0, 9.428, 17.919], ["Ir", 0.0, 12.364, 18.501], ["Al", 1.497, 4.711, 18.48], ["Ir", 0.0, 0.034, 19.132], ["Al", 1.497, 7.674, 19.081], ["Al", 1.497, 10.601, 19.662], ["Ir", 0.0, 2.962, 19.715], ["Al", 1.497, 13.531, 20.264], ["Ir", 0.0, 5.905, 20.268], ["Al", 1.497, 1.205, 20.867], ["Ir", 0.0, 8.839, 20.86], ["Al", 1.497, 4.139, 21.443], ["Ir", 0.0, 11.768, 21.437], ["Al", 1.497, 7.077, 22.029], ["Ir", 0.0, 14.7, 22.041]], "upper_crystal": {"fills_the_heights_above_A": 22.331, "vectors_A": [[-2.9936, 0.0, 0.0], [0.0, -15.2644, 0.0], [0.0, 2.9355, 0.5871]], "atoms_A": [["Ir", 2.994, 6.485, 17.341], ["Al", 1.497, 7.659, 19.102]]}}, "notes_on_the_results": {"doubts": ["An atom moved by 0.2 Å in the last relaxation, so this form differs from the bicrystal's.", "In the transmission's longer slab r²SCAN leaves a force of 0.20 eV/Å on a relaxed atom."]}, "run_times": ["r²SCAN relaxation between two leads, in our DFT code (110 atoms): 23 s on one H200.", "r²SCAN transmission in our DFT code (166 atoms): 235 s on one H100.", "PBEsol transmission in our DFT code (166 atoms): 187 s on one H100.", "LAK transmission in our DFT code (166 atoms): 286 s on one H100.", "PBEsol+SOC transmission in our DFT code (166 atoms): 834 s on one H100."]}